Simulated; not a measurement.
{"formula": "Na2ZnPt2O6", "space_group": "C2/m", "property": "band gap", "method": {"name": "HSE06, without phonons or spin–orbit coupling, but for the values that name the coupling", "program": "dft", "known_error": "We have no test on such crystals, and in our tests on nine compounds of Pd, Pt or Ir without moments, none an oxide, fluoride or chloride, HSE06 missed the measured gap by 0.3 eV on average, either way."}, "notes": ["If this gap lies between the filled and the empty d levels of Pt, excitations within that shell can absorb light far below it.", "HSE06's band edges were sought on its k-mesh, at points where the ground state's bands lie at or near their edges, and where its own levels pointed to a narrower gap. So a place that symmetry doesn't fix is usually taken from those bands, and is only rough.", "The change that spin–orbit coupling makes to the gap is from HSE06 made self-consistent with it.", "Coordinates of k are in the reciprocal axes of the conventional cell."], "values": {"band_gap_eV": 3.66, "gap_type": "indirect", "valence_top_at": "zone-boundary point k = (0, 1, 0)", "conduction_bottom_at": "near k = (0.71, 0, −0.33)", "least_direct_gap_eV": 3.82, "least_direct_gap_at": "near k = (0.74, 0, −0.34)", "band_gap_with_spin_orbit_eV": 3.62, "least_direct_gap_with_spin_orbit_eV": 3.82}, "structure": {"cell": {"a": 5.308, "b": 9.346, "c": 5.592, "beta": 108}, "sites": [["Na", "4g", 0, 0.1626, 0], ["Zn", "2c", 0, 0, 0.5], ["Pt", "4h", 0, 0.3346, 0.5], ["O", "4i", 0.2743, 0, 0.308], ["O", "8j", 0.2336, 0.1754, 0.6949]], "relaxed_in": "r²SCAN", "starting_structure": "a calculated one from the Alexandria database"}, "ground_state": {"method": "r²SCAN", "program": "dft", "energy_above_hull_meV_per_atom": 0, "band_gap_eV": 2.38, "band_gap_with_spin_orbit_eV": 2.29, "magnetic_order": "none"}, "run_times": {"this_property": ["HSE06 single point with band energies, 2 runs (11 atoms): 9 s (30 k-points, bands at 3 k-points) and 24 s (80 k-points, bands at 5 k-points) on 16 vCPUs.", "HSE06+SOC single point with band energies (11 atoms, 30 k-points, bands at 3 k-points): 86 s on 16 vCPUs (Intel Xeon).", "Together these used 32 vCPU-minutes."]}}